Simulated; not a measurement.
{"formula": "Hg2CdTe3", "space_group": "Cc", "property": "Seebeck coefficient against doping and temperature", "of": {"carriers": "electrons"}, "method": {"name": "Boltzmann equation at a constant relaxation time, on r²SCAN's bands with spin–orbit coupling and without rVV10", "program": "The DFT code and BoltzTraP2 26.3.1", "known_error": "In our tests on six undoped semimetals at 300 K, it had the wrong sign in four, and missed the measured coefficients by 9 to 177 μV/K. In later tests with the DFT code on ScAs and WSi₂, whose bands overlap by over 1 eV, it had the right signs, and missed their small coefficients by up to 7 μV/K. In our tests on 18 doped crystals with gaps under 1 eV in r²SCAN, it missed 76 measured coefficients by 24 μV/K in the median, and nine in ten by under 100."}, "notes": ["BoltzTraP2 interpolated the bands from 281 k-points that symmetry leaves distinct, and misses further points near the edges by about 1 meV.", "The undoped values hang on the gap, and the coefficient above all on the assumption that electrons and holes have the same relaxation time.", "Each mass is that of one parabolic band with as many electrons and the same conductivity or Seebeck coefficient. Those are of the electrons alone, and count the undoped crystal's own among them.", "The values without an axis are for grains of all orientations side by side. In so low a symmetry the axes are the conductivity's principal ones, which are found anew at each doping and temperature.", "While one sign of carrier conducts, the coefficient depends on how the relaxation time changes with energy, and not on its length. The second set of values has scattering in proportion to the density of states, which in doped crystals missed measurements by more, nearly always falling short, and sometimes had the wrong sign.", "Doping only moves the Fermi level in the static crystal's bands, which is crude at 10²¹ per cm³. Phonon drag and polarons are left out, and whether the crystal can be so doped or so heated isn't calculated."], "caution": "Some of these results are doubtful; see the notes after them.", "structure": {"cell": {"a": 7.987, "b": 13.836, "c": 7.992, "beta": 109.48}, "sites": [["Hg", "4a", 0, 0.0832, 0], ["Hg", "4a", 0.0005, 0.25, 0.5005], ["Cd", "4a", -0.0003, 0.4166, 0.9997], ["Te", "4a", 0.3745, 0.4165, 0.1249], ["Te", "4a", 0.3755, 0.0829, 0.1256], ["Te", "4a", 0.3757, 0.2498, 0.6253]], "relaxed_in": "r²SCAN+rVV10", "starting_structure": "a calculated one from the Alexandria database"}, "values": {"net_doping_per_cm3": [1e+18, 1e+19, 1e+20, 1e+21], "seebeck_coefficient_microvolt_per_K": {"300 K": [-81, -41, null, null], "600 K": [-74, -78, null, null], "900 K": [-63, -90, null, null]}, "seebeck_coefficient_with_scattering_by_density_of_states_microvolt_per_K": {"300 K": [-28, -1, null, null], "600 K": [-36, -8, null, null], "900 K": [-36, -18, null, null]}, "seebeck_coefficient_by_axis_microvolt_per_K": {"best conducting": {"300 K": [-80, -41, null, null], "600 K": [-73, -78, null, null], "900 K": [-63, -90, null, null]}, "second": {"300 K": [-81, -41, null, null], "600 K": [-74, -78, null, null], "900 K": [-63, -90, null, null]}, "third": {"300 K": [-81, -41, null, null], "600 K": [-74, -79, null, null], "900 K": [-64, -90, null, null]}}, "conductivity_over_relaxation_time_1e18_per_ohm_m_s": {"300 K": [0.67, 3.0, null, null], "600 K": [1.3, 2.9, null, null], "900 K": [2.3, 3.2, null, null]}, "conductivity_over_relaxation_time_by_axis_1e18_per_ohm_m_s": {"best conducting": {"300 K": [0.68, 3.0, null, null], "600 K": [1.3, 2.9, null, null], "900 K": [2.3, 3.2, null, null]}, "second": {"300 K": [0.67, 3.0, null, null], "600 K": [1.3, 2.9, null, null], "900 K": [2.3, 3.2, null, null]}, "third": {"300 K": [0.65, 3.0, null, null], "600 K": [1.3, 2.9, null, null], "900 K": [2.3, 3.1, null, null]}}, "undoped_seebeck_coefficient_microvolt_per_K": {"300 K": -67, "600 K": -63, "900 K": -57}, "undoped_seebeck_coefficient_with_scattering_by_density_of_states_microvolt_per_K": {"300 K": -47, "600 K": -41, "900 K": -38}, "undoped_seebeck_coefficient_by_axis_microvolt_per_K": {"best conducting": {"300 K": -67, "600 K": -63, "900 K": -58}, "second": {"300 K": -67, "600 K": -63, "900 K": -57}, "third": {"300 K": -67, "600 K": -64, "900 K": -58}}, "undoped_conductivity_over_relaxation_time_1e18_per_ohm_m_s": {"300 K": 0.47, "600 K": 1.2, "900 K": 2.2}, "undoped_conductivity_over_relaxation_time_by_axis_1e18_per_ohm_m_s": {"best conducting": {"300 K": 0.47, "600 K": 1.2, "900 K": 2.3}, "second": {"300 K": 0.47, "600 K": 1.2, "900 K": 2.2}, "third": {"300 K": 0.46, "600 K": 1.2, "900 K": 2.2}}, "undoped_carriers_of_each_sign_per_cm3": {"300 K": 7.2e+17, "600 K": 2.8e+18, "900 K": 6.7e+18}, "fermi_level_above_the_conduction_band_bottom_eV": {"300 K": [0.11, 0.29, null, null], "600 K": [0.15, 0.28, null, null], "900 K": [0.2, 0.27, null, null]}, "conductivity_mass_in_electron_masses": {"300 K": [0.053, 0.094, null, null], "600 K": [0.075, 0.1, null, null], "900 K": [0.1, 0.11, null, null]}, "seebeck_mass_in_electron_masses": {"300 K": [0.038, 0.064, null, null], "600 K": [0.051, 0.066, null, null], "900 K": [0.066, 0.074, null, null]}, "highest_power_factor_over_relaxation_time_1e10_W_per_m_K2_s": {"300 K": 0.53, "600 K": 1.8, "900 K": 3.9}, "doping_at_that_power_factor_per_cm3": {"300 K": 3e+18, "600 K": 2e+19, "900 K": 4e+19}, "seebeck_coefficient_at_that_power_factor_microvolt_per_K": {"300 K": -66, "600 K": -64, "900 K": -72}, "gap_of_these_bands_eV": 0.0}, "ground_state": {"method": "r²SCAN+rVV10", "program": "dft", "energy_above_hull_meV_per_atom": 4, "magnetic_order": "none"}, "notes_on_the_results": {"notes": ["The undoped crystal's own electrons and holes change the coefficient by 10 μV/K or more up to 10¹⁸ per cm³ at 300 K, up to 10¹⁸ at 600 K and up to 10¹⁹ at 900 K, and the second set's often at heavier doping and lower temperature too. Those values hang on the gap, and on giving electrons and holes the same relaxation time. r²SCAN can close a real gap. HSE06 gives these bands a gap of 0.18 eV.", "The bands have next to no gap or overlap, against a gap of 0.09 eV without spin–orbit coupling. A narrow gap or an overlap can change much with the method, and these results with it.", "Within 0.3 eV of their bottom, the conduction bands have minima at Γ (one valley).", "A null Seebeck coefficient at one doping is where the Fermi level would lie over 0.5 eV beyond the gap, which wasn't calculated.", "The highest power factor is sought among the dopings of 10¹⁷ to 10²¹ per cm³ that give the coefficient the carriers' own sign, and leave the Fermi level within 0.5 eV of the gap. At 900 K it is still rising at one of those limits. At 300, 600 and 900 K its coefficient is under 100 μV/K in size, so the carriers' own conduction of heat would leave a poor thermoelectric.", "The remaining notes are on the crystal's structure and ground state.", "In r²SCAN+rVV10, a gap as narrow as this crystal's is often half the real one, or less."]}, "run_times": {"this_property": ["r²SCAN single point (12 atoms, 3×3×3 k-mesh): 18 s on 4 vCPUs (AMD EPYC).", "r²SCAN single point (12 atoms, 240 k-points): 31 s on 16 vCPUs (AMD EPYC).", "r²SCAN single point with band energies, 3 runs (12 atoms, 5×5×5 k-mesh): from 20 s (bands at 5 k-points) to 43 s (bands at 193 k-points) on 16 vCPUs (AMD EPYC), summing to 84 s.", "r²SCAN+SOC single point with band energies, 4 runs (12 atoms, 135 k-points): from 77 s (bands at 18 k-points) to 4.2 min (bands at 139 k-points) on 16 vCPUs (AMD EPYC), summing to 10 min.", "BoltzTraP2, band interpolation and Boltzmann transport (12 atoms, 12 bands, 281 irreducible k-points): 10 s on 4 vCPUs (AMD EPYC).", "BoltzTraP2, band interpolation and search for valleys (12 atoms, 12 bands, 281 irreducible k-points): 8 s on 4 vCPUs (AMD EPYC).", "Together these used 3.3 vCPU-hours."]}}